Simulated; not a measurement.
{"formula": "Tl2AgNbS4", "space_group": "Fddd", "property": "refractive index and optical absorption", "method": {"name": "r²SCAN+rVV10 by independent particles, moved to HSE06's gap, without excitons, local fields, phonons or spin–orbit coupling", "program": "dft", "known_error": "In our tests on 54 crystals with direct gaps over 1.2 eV, it missed the refractive index measured below the gap by 3% on average, while Abbe numbers were about a quarter too high, and absorption near the edge was often only half the measured."}, "notes": ["If p, d or f levels of Tl form a band edge, spin–orbit coupling mixes them, which can brighten a weak or forbidden transition, though not one that parity forbids, and can shrink the spread between polarisations.", "The onsets share the error of HSE06's gap. In our tests on nine compounds of Cu with an early transition metal, HSE06 was usually too wide, by 0.3 eV on average, and in two such oxides of Ag it was within 0.25.", "Coordinates of k are in the reciprocal axes of the conventional cell.", "The remaining notes are on the crystal's structure and ground state.", "r²SCAN+rVV10 puts Cu's and Ag's filled d levels too high, so such a compound's gap is typically 0.6 to 1.1 eV too narrow, and can close."], "caution": "Some of these results are doubtful; see the notes after them.", "values": {"refractive_index_at_long_wavelengths": 2.62, "electronic_permittivity": 6.88, "refractive_index_at_589_nm": 2.86, "refractive_index_at_589_nm_by_polarisation": {"along a": 2.86, "along b": 2.83, "along c": 2.9}, "birefringence_at_long_wavelengths": 0.067, "birefringence_at_589_nm": 0.072, "abbe_number": null, "onset_of_direct_absorption_at_1_per_μm_eV": 3.01, "onset_above_band_gap_eV": 0.41, "onset_of_direct_absorption_at_10_per_μm_eV": 3.16, "direct_absorption_at_589_nm_per_μm": 0, "efficiency_of_an_ideal_solar_cell_0.5_μm_thick_by_direct_absorption_percent": 5.7}, "structure": {"origin_choice": 2, "cell": {"a": 5.909, "b": 13.043, "c": 22.056}, "sites": [["Tl", "16g", 0.125, 0.125, 0.4464], ["Ag", "8a", 0.125, 0.125, 0.125], ["Nb", "8b", 0.125, 0.125, 0.625], ["S", "32h", 0.0884, 0.2715, 0.9363]], "relaxed_in": "r²SCAN+rVV10", "starting_structure": "a calculated one, made by putting other elements into a structure from the Materials Project or the Crystallography Open Database and relaxing it with the learned potential PET-OMat"}, "ground_state": {"method": "r²SCAN+rVV10", "program": "dft", "energy_above_hull_meV_per_atom": 11, "magnetic_order": "none"}, "notes_on_the_results": {"notes": ["Every transition is moved up by 0.54 eV, which makes the least direct gap 2.62 eV, as in HSE06. The band gap in HSE06 is 2.60 eV, and without phonons nothing is absorbed between the two.", "The transition across r²SCAN+rVV10's least direct gap, at a point near k = (0.24, 0, 0), is weak: its Kane energy 2|p|²/m is 0.16 eV, as a mean over polarisations (0.00 along a, 0.48 along b and 0.00 along c). The first transition at that point whose mean Kane energy is 1 eV or more lies 1.27 eV higher.", "Direct absorption that is under 1 per μm, but can still matter in a thick piece, begins at the least direct gap of 2.62 eV.", "Some polarisation reaches 1 per μm at 2.73 eV, and at 3.07 eV all of them do, a spread of 0.34 eV. By axis, it is first reached at 3.07 eV along a, 2.73 eV along b and 3.02 eV along c. In between, the strongest absorption falls back to 1.2 per μm, at 2.98 eV.", "Up to 10 eV, the mean ε₂, smoothed by 0.1 eV, has peaks of 11 at 4.1 eV and 9.3 at 5.2 eV.", "The mean index rises by 0.2401 from 656 to 486 nm, for an Abbe number of 7.8, which doesn't count, since the crystal absorbs at or near those wavelengths.", "Sunlight (AM1.5G) offers 5.1 mA/cm² above the band gap of 2.60 eV, of which a film 500 nm thick on a mirror, with no reflection at its front, absorbs 2.7. With only the radiative loss of a perfect absorber with that gap, a film's efficiency would be 5.7%.", "Spin–orbit coupling, which is left out, narrows the least direct gap by 0.07 eV, and may move the onsets by as much.", "The remaining notes are on the crystal's structure and ground state.", "The crystal lies 11 meV per atom above another structure of this formula, one built by analogy with a form of Tl₂AgTaS₄, in space group P2_1/c."]}, "run_times": {"this_property": ["HSE06 single point with band energies (16 atoms, 24 k-points, bands at 5 k-points): 53 s on 16 vCPUs (Intel Xeon).", "r²SCAN+rVV10 single point with independent-particle optics (16 atoms, 48 k-points, 24-point k-mesh for the optics, 169 bands, k·p interpolation between the k-points): 1.9 min on 4 vCPUs (Intel Xeon).", "r²SCAN+rVV10 single point with independent-particle optics (16 atoms, 48 k-points, 1 k-point for the optics, 39 empty bands): 62 s on 4 vCPUs (Intel Xeon).", "Together these used 26 vCPU-minutes."]}}